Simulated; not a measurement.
{"step": "CH2C(O)CHC(O)CHO* → CH2C(O)CHC(O)CO* + H*", "face": "Cu(111)", "about": "Part of a network of reactions for the thermal atomic layer deposition of Cu on itself. The slab was cut from the crystal at rev-vdW-DF2's lattice (a = 3.608 Å), and is 6.2 Å thick, with its lowest 50% of atoms held. In rev-vdW-DF2's tests of this slab with Cl, CO and an adatom, a finer k-mesh than the energies' moved an energy of adsorption by up to 0.02 eV (1.4%), a wider cell (where the site was the same) by 0.03 eV (2.2%), and more held layers by 0.04 eV (3.0%), where the percentages are of those energies' mean size.", "method": "Plane-wave PAW DFT in our DFT code. rev-vdW-DF2 made the structures and vibrations, from starts that learned potentials proposed, and r²SCAN+rVV10, optB88-vdW and RPBE are single points on those structures. optB88-vdW is close kin to rev-vdW-DF2, so their agreement shows little, and RPBE has no dispersion, so it binds large fragments too weakly. A star marks what is adsorbed. Each fragment is alone in its cell on a clean face, where a film that grows is crowded and rough. Energies are electronic, with no zero-point energy unless they say so. The slab is Cu64, with its lowest 32 atoms held, in a cell of 0.90 nm² by 22.5 Å, with a dipole correction. Its k-mesh is 2×2 shifted for structures and 4×4 shifted for energies, which are extrapolated from a Gaussian smearing of 0.2 eV. Each energy had a search for lower electronic states. rev-vdW-DF2's also tested for a magnet, and the other methods have spin only where it found one. Wavenumbers are with the slab held still, so by the reduced mass the stretch of a bond to one of its atoms is too low, by up to about half where that atom is much the lighter. Reactants and products are each at their lowest found, and apart, from runs that aren't among those timed here. Atoms count as bonded within 1.22 times the sum of their covalent radii plus 0.1 Å, and hollows of different stacking aren't told apart.", "search": "The learned potential PET-MAD began 18 scans and 40 guesses with the bonds half made, and refined the lowest, which it also tried at 24 other places. Another learned potential climbed from 32 copies of the lowest tops. DFT tried 3 of the lowest paths, and a lower one may exist. Moves between sites and conformers are taken to be faster than the step. One calculator jumped between all these structures, which is the likely cause of any warning on its trajectory's energy.", "known_errors": ["Against 15 barriers of small molecules on Ru, Rh, Ir and NiAl, derived from measurements (three are those of functionals that match molecular beams, one of them RPBE), the mean absolute error was 0.41 eV (46% of the mean size) in rev-vdW-DF2, 0.50 (55%) in r²SCAN+rVV10, 0.35 (39%) in optB88-vdW and 0.16 (18%) in RPBE. On average rev-vdW-DF2 put the 7 from the gas 0.56 eV (77%) too low, the 5 splittings on the surface 0.29 eV (31%) too low and the 3 recombinations 0.28 eV (22%) too high. In rev-vdW-DF2, 29 differences between them of over 0.2 eV (0.87 on average) were 58% off, and 86% had the right sign. So rev-vdW-DF2 missed our pass mark (0.2 eV and 25%, with differences under 50% off and 85% right in sign). RPBE met it. Trends between faces are barely tested. No measured case had a halogen, a precursor or a large ligand, or was on Mo or a silicide.", "A random 162 steps were searched again on PET-MAD alone, about three times as hard and from another seed. In rev-vdW-DF2 its top was over 0.1 eV lower (about 14% of a typical barrier) in 24, and that much higher in 11. Only 10 of the lower ones were converged saddles that lead to the products, and those were at most 0.5 eV lower.", "As a test of the program alone, VASP made r²SCAN+rVV10 single points on the same structures for 1099 steps of smaller fragments without spin. Its barriers differed from our DFT code's by a mean 0.004 eV (0.6% of their mean size), and by at most 0.03."], "outcome": "The top is a saddle that was converged on DFT's forces, with a negative curvature along its mode. DFT relaxations from its two sides gave the structures before and after it. Those could stop at 0.05 eV/Å, so either may be a shelf and no true minimum.", "top_above_the_reactants_eV": {"rev-vdW-DF2": 0.93, "r²SCAN+rVV10": 1.08, "optB88-vdW": 0.97, "RPBE": 0.76, "range": "0.32 eV, 34% of their mean size (0.15 eV without RPBE)"}, "reaction_energy_eV": {"rev-vdW-DF2": 0.51, "r²SCAN+rVV10": 0.67, "optB88-vdW": 0.52, "RPBE": 0.27, "range": "0.40 eV, 81% of their mean size (0.16 eV without RPBE)", "signs": "agree"}, "rates": {"about": "By transition-state theory, at kT/h over the highest in free energy of the top and the two sides, with no tunnelling, diffusion or count of equivalent paths. Where two fragments meet, a constant is per site, and is to be multiplied by both coverages. The adsorbate's atoms vibrate harmonically on a rigid slab, with imaginary modes and those under 50 cm⁻¹ raised to that, which understates the entropy of what is loosely bound.", "°C": [200, 300, 400], "forward": {"rev-vdW-DF2_zero_point_change_to_the_top_eV": -0.17, "rev-vdW-DF2_prefactor_over_the_top_at_300_°C_per_s": "1.1e+13", "log10_rate_constant_per_s": {"rev-vdW-DF2": [4.9, 6.4, 7.4], "r²SCAN+rVV10": [3.3, 5.0, 6.3], "optB88-vdW": [4.4, 6.0, 7.1], "RPBE": [6.7, 7.9, 8.7], "range": [3.4, 2.9, 2.4], "range_without_RPBE": [1.6, 1.4, 1.1]}}, "backward": {"rev-vdW-DF2_zero_point_change_to_the_top_eV": -0.04, "rev-vdW-DF2_prefactor_over_the_top_at_300_°C_per_s": "7.4e+12", "log10_rate_constant_per_s": {"rev-vdW-DF2": [8.8, 9.5, 10.1], "r²SCAN+rVV10": [8.8, 9.6, 10.1], "optB88-vdW": [8.4, 9.2, 9.8], "RPBE": [8.1, 8.9, 9.6], "range": [0.7, 0.7, 0.5], "range_without_RPBE": [0.4, 0.4, 0.3]}}}, "in_rev-vdW-DF2": {"apart": {"CH2C(O)CHC(O)CHO*": "C to 1 Cu (×3); O to 2 Cu; O to 1 Cu (×2)", "CH2C(O)CHC(O)CO*": "C to 1 Cu (×3); O to 1 Cu (×2)", "H*": "H to 3 Cu"}, "along_the_path": {"before": {"eV_against_the_top_on_the_structures_mesh": -0.77, "parting_C10–H11_Å": 1.12, "bonded": "C to 1 Cu (×4); O to 2 Cu; O to 1 Cu"}, "top": {"eV_against_the_top_on_the_structures_mesh": 0.0, "parting_C10–H11_Å": 1.74, "bonded": "C to 1 Cu (×4); O to 1 Cu (×2); H to 2 Cu"}, "after": {"eV_against_the_top_on_the_structures_mesh": -0.24, "parting_C10–H11_Å": 2.62, "bonded": "C to 1 Cu (×5); O to 1 Cu (×2); H to 3 Cu"}}, "at_the_top": {"bonds_to_the_slab_Å": {"C1–Cu(s)": [2.16], "C4–Cu(s)": [2.27], "O5–Cu(s)": [2.0], "C6–Cu(s)": [2.21], "O9–Cu(s)": [2.01], "C10–Cu(s)": [2.09], "H11–Cu(s)": [1.65, 1.84]}, "own_bonds_Å": {"C1–C4": 1.42, "C4–O5": 1.31, "C4–C6": 1.47, "C6–C8": 1.42, "C8–O9": 1.28, "C8–C10": 1.54, "C10–O12": 1.19}, "bader_charge_e": -1.23, "bader_charges_e": {"C1": -0.17, "C4": 0.66, "O5": -1.1, "C6": -0.13, "C8": 0.76, "O9": -1.09, "C10": 0.88, "O12": -1.06}, "work_function_eV": {"clean": 5.02, "with_it": 5.09}, "d_band_centre_of_the_bonded_atoms_when_clean_eV": -2.44, "largest_move_of_a_slab_atom_Å": 0.17, "wavenumbers_cm-1": "610i 55 79 103 149 187 219 237 251 268 288 339 395 464 559 595 615 647 667 720 789 828 865 882 982 1066 1214 1274 1301 1373 1424 1439 1734 3029 3060 3117", "structure_Å": "C1 0.00 0.00 2.22; H2 -0.89 0.59 2.44; H3 0.94 0.37 2.64; C4 -0.19 -1.40 2.09; O5 -1.38 -1.88 1.79; C6 0.98 -2.29 2.17; H7 1.91 -1.84 2.53; C8 0.96 -3.70 2.11; O9 -0.05 -4.48 1.96; C10 2.33 -4.39 2.11; H11 2.00 -5.87 1.27; O12 3.18 -4.41 2.95; Cu(s) 0.16 -0.37 0.10; Cu(s) -1.31 -2.74 -0.01; Cu(s) 1.42 -2.63 0.04; Cu(s) -0.03 -4.96 0.01; Cu(s) 2.67 -4.91 0.11; Cu(s) 1.37 -7.10 0.05"}}, "run_times": ["a search for a fragment's poses with the learned potential PET-MAD (76 atoms): 594 s on 16 vCPUs (AMD EPYC).", "a search for a step's saddles with the learned potential PET-MAD (76 atoms): 1,253 s on 16 vCPUs (Intel Xeon).", "rev-vdW-DF2 search for a saddle and its ends in our DFT code, with the learned potential PET-MAD choosing the steps, 2 runs (76 atoms): 572 to 636 s each on 16 vCPUs (AMD EPYC, Intel Xeon).", "rev-vdW-DF2 relaxation of a slab in our DFT code (64 atoms): 33 s on 16 vCPUs (AMD EPYC).", "rev-vdW-DF2 single point on a slab in our DFT code, with a search for lower electronic states, 3 runs (64 to 76 atoms): 61 to 898 s each on 16 vCPUs (AMD EPYC, Intel Xeon).", "r²SCAN+rVV10 single point on a slab in our DFT code, with a search for lower electronic states, 2 runs (64 to 76 atoms): 156 to 262 s each on 16 vCPUs (AMD EPYC).", "optB88-vdW single point on a slab in our DFT code, with a search for lower electronic states, 2 runs (64 to 76 atoms): 51 to 79 s each on 16 vCPUs (AMD EPYC).", "RPBE single point on a slab in our DFT code, with a search for lower electronic states, 2 runs (64 to 76 atoms): 42 to 79 s each on 16 vCPUs (AMD EPYC, Intel Xeon).", "searches for saddles and their ends with a learned potential, and not DFT (76 atoms): 21 s on one shared H100.", "rev-vdW-DF2 force constants of an adsorbate by finite differences in our DFT code, 2 runs (76 atoms): 618 to 860 s each on 16 vCPUs (AMD EPYC, Intel Xeon)."]}